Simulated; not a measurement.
{"formula": "WO3", "space_group": "Pm-3m", "property": "relaxed structure and formation energy", "method": {"name": "r²SCAN", "program": "our DFT code", "known_error": "On oxides and halides in our tests, it missed measured formation enthalpies by 0.07 eV per atom and volumes by 1% on average. Its competing phases and elements may have used one too. Put on one zero, their energies agreed within 0.13 meV per atom in nine of ten, but about one magnetic run in fifty ended in another state."}, "notes": ["A learned potential took the relaxation's first steps, and DFT finished it. No distortion of lower symmetry was looked for, except any that an order of spins or orbitals brings, so the crystal may be unstable against one.", "The values with spin–orbit coupling rest on a further run, with no atom moved. All the others leave it out. In our tests on six compounds, our DFT code and VASP differed by 0.01 eV per atom on average in the coupling's effect on the formation energy.", "The hull is built from a list of measured and predicted phases of these elements, in the same method. Most of those were relaxed by a learned potential and then loosely by DFT, which in a few left the potential's cell as it was.", "In our tests the cohesive energies of 22 transition metals missed by 0.4 eV per atom on average, and a compound carries its elements' errors in proportion.", "The formation energy is relative to bcc W and O₂ molecules.", "With spin–orbit coupling a gap in r²SCAN is usually too narrow, so it needn't be nearer the real one than the gap without."], "values": {"formation_energy_eV_per_atom": -2.268, "energy_above_hull_meV_per_atom": 45, "cohesive_energy_eV_per_atom": 6.39, "band_gap_eV": 0.94, "gap_is_direct": false, "least_direct_gap_eV": 2.03, "density_g_per_cm3": 7.04, "volume_Å3_per_atom": 13.68, "magnetic_order": "none", "formation_energy_with_spin_orbit_eV_per_atom": -2.253, "band_gap_with_spin_orbit_eV": 0.75, "least_direct_gap_with_spin_orbit_eV": 1.77, "dimensions_of_bonding": 3, "is_polar": false, "nearest_neighbours_Å": {"W–O": 1.9}, "neighbours": {"W": "6 O at 1.90 Å [WO₆ octahedron]", "O": "2 W at 1.90 Å (180° apart)"}, "shortest_distances_of_other_pairs_Å": {"W–W": 3.8}, "lowest_mixture_of_other_formulas": [{"formula": "W25O73", "space_group": "P2/c", "share_of_atoms": 0.98, "formation_energy_eV_per_atom": -2.31, "structure_is_from": "the Materials Project"}, {"formula": "O2", "space_group": "C2/m", "share_of_atoms": 0.02, "formation_energy_eV_per_atom": -0.028, "structure_is_from": "the Materials Project"}], "energy_above_that_mixture_meV_per_atom": -3}, "measured": ["Measured on WO3 (phase not stated): band gap 2.7 eV (indirect, approximate).", "Measured on WO3 (phase not stated): band gap 2.8 eV (orthorhombic).", "Measured on WO3 (P21/c): band gap 2.8 eV (approximate).", "Measured on WO3 (P21/c): cohesive energy 2439.8 kJ/mol, or 6.3217 eV per atom (standard enthalpy of atomisation at 298 K).", "Measured on WO3 (P21/c): cohesive energy 2439.8 kJ/mol (atomisation enthalpy at 298 K).", "Measured on WO3 (P21/c): density 7.16 g/cm³ (crystalline, approximate).", "Measured on WO3 (P21/c): density 7.16 g/cm³.", "Measured: formation enthalpy -843 kJ/mol (ReO3 type).", "Measured: formation enthalpy -843 kJ/mol, or -2.18 eV/atom (ReO3 type).", "Measured on WO3 (P21/c): smallest direct gap 3.5 eV (direct optical gap, photoelectrochemical).", "Measured on WO3 (P21/c): volume 13.22 Å³/atom (diffraction).", "Measured on WO3 (P21/c): volume 13.24 Å³/atom (diffraction)."], "structure": {"cell": {"a": 3.796}, "sites": [["W", "1a", 0, 0, 0], ["O", "3d", 0.5, 0, 0]], "relaxed_in": "r²SCAN", "before_relaxation": {"source": "a calculated one from the Materials Project", "space_group": "Pm-3m", "cell": {"a": 3.806}, "sites": [["W", "1a", 0, 0, 0], ["O", "3d", 0.5, 0, 0]]}}, "notes_on_the_results": {"notes": ["Through its 6 O, W shares corners with 6 W (W–O–W 180°).", "The crystal lies 45 meV per atom above another structure of this formula, a measured one (COD 2106293) in space group P-1. That structure has a formation energy of −2.313 eV per atom and 13.4 Å³ per atom, and is listed with 32 atoms in its primitive cell. On its own mesh of k-points, that structure's gap is 2.1 eV in r²SCAN.", "No moments survive from a start with parallel spins.", "The band gap is indirect, from R to Γ. The least direct gap lies at Γ.", "At its size, the gap in r²SCAN is typically 20 to 40% too narrow, by our tests, and can be under half the real one."]}, "run_times": {"relaxation_and_ground_state": ["Our DFT code, r²SCAN single point, 4 runs (4 atoms): from 4 s (256 k-points, spin-polarised) to 5 s (686 k-points) on 4 vCPUs (AMD EPYC), summing to 18 s.", "Our DFT code, r²SCAN relaxation (4 atoms, 500 k-points, 4 steps): 4 s on 4 vCPUs (AMD EPYC).", "Our DFT code, r²SCAN single point with band energies, 2 runs (4 atoms, 500 k-points): 4 s (bands at 4 k-points) and 5 s (bands at 85 k-points) on 4 vCPUs (AMD EPYC).", "Our DFT code, r²SCAN+SOC single point with band energies, 2 runs (4 atoms, 256 k-points): 5 s (bands at 10 k-points) and 5 s (with a search for the band edges over many further k-points) on 4 vCPUs (AMD EPYC).", "Together these used 2.7 vCPU-minutes."]}}